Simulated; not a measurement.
{"formula": "YBi2RuO8", "space_group": "Cmmm", "property": "electric field gradients and quadrupole couplings", "method": {"name": "r²SCAN", "program": "dft", "known_error": "In our tests on 74 crystals, none a known magnet or with a U, 83 quadrupole couplings lay typically 10% from the measured ones, but small ones can be far off, and in four salts with nearly degenerate d orbitals Fe's Mössbauer splittings were mostly 1.6 to 3 times too large."}, "notes": ["The gradients are for atoms at rest. Vzz is the tensor's principal value of largest size. A coupling is the size of eQVzz/h, for the isotope's tabulated quadrupole moment Q (Stone, IAEA, INDC(NDS)-0833, 2021, and for Bi arXiv:2503.19488). A site's number counts its element's sites in the structure's order. The gradients are calculated with harder PAW data than usual, which can change the gradients at elements other than Bi by about a tenth.", "Spin–orbit coupling is left out, which can move the gradients at and beside Bi. In our tests it moved some heavy elements' by next to nothing, and Bi's in Bi₂Se₃ by over half.", "The gradients are those of the magnetic state, whose order, uneven filling of the orbitals or slight distortion can give a site a gradient or an asymmetry that the structure's symmetry forbids. Where it makes a site's atoms differ, the largest is given. An NQR line leaves out the hyperfine field of that order, which would split it.", "The remaining notes are on the crystal's structure and ground state.", "Without a U, r²SCAN can turn an insulating oxide or halide with moments into a metal.", "The magnetic orders were compared without spin–orbit coupling, which is strong on Ru, and can change which is lowest.", "r²SCAN can give a metal moments that are too large, or that the real one lacks, and can choose the wrong order."], "caution": "Some of these results are doubtful; see the notes after them.", "structure": {"cell": {"a": 6.97, "b": 7.039, "c": 6.762}, "sites": [["Y", "2a", 0, 0, 0], ["Bi", "4l", 0, 0.5, 0.2575], ["Ru", "2d", 0, 0, 0.5], ["O", "4i", 0, 0.316, 0], ["O", "4j", 0, 0.2779, 0.5], ["O", "8o", 0.1843, 0, 0.2785]], "relaxed_in": "r²SCAN", "starting_structure": "a calculated one from the Alexandria database"}, "values": {"sites": {"Y": {"Vzz_1e21_V_per_m2": 12.9, "asymmetry": 0.21}, "Bi": {"Vzz_1e21_V_per_m2": 12.0, "asymmetry": 0.62, "Vzz_axis": "along b", "isotope": "209Bi", "quadrupole_coupling_size_MHz": 123, "highest_NQR_line_MHz": 19.8}, "Ru": {"Vzz_1e21_V_per_m2": 2.44, "asymmetry": 0.99, "isotope": "101Ru", "quadrupole_coupling_size_MHz": 27.1, "highest_NQR_line_MHz": 7.19}, "O1": {"Vzz_1e21_V_per_m2": 11.5, "asymmetry": 0.21, "isotope": "17O", "quadrupole_coupling_size_MHz": 7.12, "highest_NQR_line_MHz": 2.12}, "O2": {"Vzz_1e21_V_per_m2": -11.7, "asymmetry": 0.04, "isotope": "17O", "quadrupole_coupling_size_MHz": 7.26, "highest_NQR_line_MHz": 2.18}, "O3": {"Vzz_1e21_V_per_m2": 9.02, "asymmetry": 0.64, "isotope": "17O", "quadrupole_coupling_size_MHz": 5.58, "highest_NQR_line_MHz": 1.57}}}, "ground_state": {"method": "r²SCAN", "program": "dft", "energy_above_hull_meV_per_atom": 97, "magnetic_order": "antiferromagnetic"}, "notes_on_the_results": {"notes": ["By Löwdin's projections, Bi's p orbital along the axis of Vzz holds 0.52 electrons, and the two across it 0.54 each on average. These counts move charge from anions to cations, so they compare only between sites with like neighbours, and to about 0.03 electron. In our tests an imbalance of under 0.2 electron followed the gradient poorly.", "At Y, Ru, O1, O2 and O3, a coarser mesh of k-points may change the gradient by up to a quarter, or by 0.04 × 10²¹ V/m² where it is small.", "Where the asymmetry is near 1, Vzz's sign and axis say little.", "The remaining notes are on the crystal's structure and ground state.", "The crystal's relaxation began in space group P2/m with 12 atoms in the primitive cell, and ended within 0.03 Å of the higher symmetry of space group Cmmm."]}, "run_times": {"this_property": ["r²SCAN single point with electric field gradients, 2 runs (24 atoms, spin-polarised, 800 eV cutoff): 98 s (250 k-points) and 12 min (588 k-points) on 16 vCPUs (AMD EPYC).", "r²SCAN single point (24 atoms, 250 k-points, spin-polarised): 46 s on 16 vCPUs (AMD EPYC).", "Together these used 3.8 vCPU-hours."]}}